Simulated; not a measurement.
{"formula": "Ni2InGa", "space_group": "P6_3/mmc", "property": "orbital make-up of the electronic states", "method": {"name": "r²SCAN, with Löwdin's projections of the states", "program": "our DFT code", "known_error": "In our tests on 61 crystals, our DFT code and VASP agreed within 0.05 eV on a centre and 1 point on a share nine times in ten, but another choice of orbitals often changes a share by 10 to 60% of itself, and typically moves a centre by 0.1 eV, or by 0.3 for an early metal's d and 0.7 for a metal's p."}, "notes": ["Our DFT code projects the states on free atoms' orbitals, made orthogonal by Löwdin's method, and our own script averages over energy, so counts and shares are approximate.", "A shell's centre is the mean energy of the middle 80% of its filled states, over all its element's atoms, and its marks are the means around their 10% and 90% points. Its count includes its share of the bonds, so a formally empty shell has one too.", "Energies are from the Fermi level, and states are counted down to −12 eV, or −17 for In 5s, In 5p, Ga 4s and Ga 4p. A shell may have gaps between its marks, so its centre is a mean and needn't be a level. Weight in a distant band can pull a mark far out, and the centre too.", "Densities of states are of both spins, and are converged to about 5%, except beside narrow peaks and in dips. Those at the Fermi level are averaged over about 0.1 eV, so beside a steep edge they take in its tail.", "The rest of the states lies in shells that aren't named, such as most elements' outer s, or in no orbital, as between the atoms. Most metals' empty p shells aren't projected on, so their neighbours' counts and shares take in part of that weight.", "These states are calculated without spin–orbit coupling, which would split In 5p."], "values": {"filled_shells": {"Ni 3d": {"electrons_per_atom": 8.9, "centre_eV": -1.81, "lower_mark_eV": -3.3, "upper_mark_eV": -0.8}, "In 5s": {"electrons_per_atom": 1.1, "centre_eV": -6.15, "lower_mark_eV": -9.4, "upper_mark_eV": -3.0}, "In 5p": {"electrons_per_atom": 2.3, "centre_eV": -3.66, "lower_mark_eV": -8.5, "upper_mark_eV": -0.7}, "Ga 4s": {"electrons_per_atom": 1.2, "centre_eV": -6.86, "lower_mark_eV": -9.8, "upper_mark_eV": -2.6}, "Ga 4p": {"electrons_per_atom": 2.3, "centre_eV": -4.07, "lower_mark_eV": -7.9, "upper_mark_eV": -1.1}}, "states_at_the_fermi_level_per_eV_per_atom": 0.43, "mean_states_per_eV_per_atom_in_ranges_from_the_fermi_level": {"−1.5 to 0 eV": 1.35, "−0.3 to 0 eV": 0.51, "0 to 0.3 eV": 0.37, "0 to 1.5 eV": 0.27}, "shares_at_the_fermi_level_percent": {"Ni 3d": 59, "In 5p": 15, "Ga 4p": 14, "Ga 4s": 4, "In 5s": 2, "the rest": 6}, "states_at_the_fermi_level_per_eV_per_atom_of_its_element": {"Ni 3d": 0.5, "In 5s": 0.034, "In 5p": 0.26, "Ga 4s": 0.067, "Ga 4p": 0.24}}, "structure": {"cell": {"a": 4.041, "c": 8.049}, "sites": [["Ni", "4f", "1/3", "2/3", 0.5813], ["In", "2c", "1/3", "2/3", 0.25], ["Ga", "2a", 0, 0, 0]], "relaxed_in": "r²SCAN", "starting_structure": "a calculated one from the Alexandria database"}, "ground_state": {"method": "r²SCAN", "program": "our DFT code", "energy_above_hull_meV_per_atom": 21, "magnetic_order": "none"}, "notes_on_the_results": {"notes": ["Within 1.5 eV of the Fermi level the density of states, per eV and atom and averaged over about 0.1 eV, is highest (2.36) at −1.20 eV. It stays above half of that from −2.68 to −0.73 eV, which reaches beyond those 1.5 eV. Within 1.5 eV of the Fermi level it is lowest (0.20) at the upper end of that range."]}, "run_times": {"this_property": ["Our DFT code, r²SCAN single point with density of states (8 atoms, 500 k-points, 2,888-point k-mesh for the density of states): 36 s on 4 vCPUs (AMD EPYC)."]}}